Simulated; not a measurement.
{"formula": "Cs2NpO2S2", "space_group": "C2/m", "property": "altermagnetism and spin splitting", "method": {"name": "r²SCAN+rVV10", "program": "dft", "known_error": "Its classing of a given order agreed with a second analysis for all 137 antiferromagnets in our tests, so it is as sure as the calculated order and structure."}, "notes": ["The values leave out spin–orbit coupling.", "The remaining notes are on the crystal's structure and ground state.", "A partly filled 5f shell has several states in r²SCAN, and a calculation can end in one that is up to 0.1 eV per atom above the lowest, with another gap and another ranking of the magnetic orders.", "The moments on neptunium are the spins alone, without the orbital moment, which opposes the spin and is usually as large or larger. The real moments on neptunium, and their order, may be quite different, or they may vanish.", "r²SCAN puts the filled 5f levels of neptunium too high and the empty ones too low, so the real gap may be much wider than r²SCAN's.", "With spin–orbit coupling a gap in r²SCAN+rVV10 is usually too narrow, so it needn't be nearer the real one than the gap without.", "r²SCAN+rVV10 can choose the wrong magnetic order, or give one to a crystal that really has none."], "structure": {"cell": {"a": 13.367, "b": 4.102, "c": 7.796, "beta": 118.85}, "sites": [["Cs", "4i", 0.1753, 0, 0.6882], ["Np", "2a", 0, 0, 0], ["O", "4i", 0.1487, 0, 0.0609], ["S", "4i", 0.4599, 0, 0.7472]], "relaxed_in": "r²SCAN+rVV10", "starting_structure": "a calculated one from the Alexandria database"}, "values": {"is_altermagnet": false, "largest_spin_moment_within_a_sphere_μB": 0.93}, "ground_state": {"method": "r²SCAN+rVV10", "program": "dft", "energy_above_hull_meV_per_atom": 47, "magnetic_order": "antiferromagnetic"}, "notes_on_the_results": {"notes": ["In the calculated order, spins are opposed in all of the Np–Np pairs at 4.10 Å. The real crystal's pattern can be another.", "It isn't an altermagnet, since a translation takes one spin's atoms to the other's, which makes the two spins' bands the same at every k-point. None of the orders that were searched is one."]}}